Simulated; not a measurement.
{"formula": "CrCl2", "space_group": "Pnnm", "property": "relaxed structure and ground state", "method": {"name": "vdW-DF-cx", "program": "VASP 6.6.1", "in_general": "The crystal is relaxed with density functional theory in VASP, a plane-wave PAW code, using vdW-DF-cx, a nonlocal van der Waals functional, with spin. DFT starts from a learned potential's guess (PET-MAD or PET-OMat) where that lies near the starting structure, and from the starting structure too where the guess goes far. A few collinear magnetic orders are tried wherever a moment survives, and the relaxation keeps the starting symmetry unless such an order lowers it. All this is at 0 K, for perfectly ordered crystals, without zero-point energy, spin–orbit coupling or a Hubbard U. VASP gives the energies, forces and stresses, and our own optimiser moves the atoms and the cell, with the stress corrected for the finite cutoff.", "caveats": ["This functional's exchange is a GGA's, which makes a magnetic insulator's gap far too narrow, or closes it. In our test rev-vdW-DF2 gave NiCl₂ 1.0 eV, where HSE06 gave 4.2."]}, "notes": ["This functional's exchange is a GGA's, which makes a magnetic insulator's gap far too narrow, or closes it. In our test rev-vdW-DF2 gave NiCl₂ 1.0 eV, where HSE06 gave 4.2."], "caution": "Some of these results are doubtful; see the notes after them.", "structure": {"cell": {"a": 5.881, "b": 6.547, "c": 3.388}, "sites": [["Cr", "2a", 0, 0, 0], ["Cl", "4g", 0.2695, 0.357, 0]], "relaxed_in": "vdW-DF-cx", "starting_structure": "a measured one from the Crystallography Open Database", "before_relaxation": {"space_group": "Pnnm", "cell": {"a": 5.957, "b": 6.621, "c": 3.48}, "sites": [["Cr", "2a", 0, 0, 0], ["Cl", "4g", 0.27, 0.359, 0]]}}, "values": {"volume_Å3_per_atom": 21.74, "density_g_per_cm3": 3.13, "formation_energy_eV_per_atom": -1.053, "band_gap_eV": 0.83, "least_direct_gap_eV": 0.85, "magnetic_order": "antiferromagnetic", "net_spin_moment_μB_per_formula_unit": 0.0, "largest_atomic_spin_moment_μB": 3.29}, "measured": ["Measured at an unlisted temperature: a = 5.957 Å, b = 6.621 Å and c = 3.480 Å (Tracy et al., Acta Crystallographica 14, 927, 1961; COD 2310476). The relaxed volume is 5.0% smaller. In the measured cell, the relaxed fractional coordinates put every atom within 0.02 Å of its measured place."], "notes_on_the_results": {"notes": ["Relaxed CrCl₂: space group Pnnm, 6 atoms in the primitive cell, 21.74 Å³ per atom, 3.13 g/cm³", "Neighbours: Cr has 6 Cl (4 at 2.36 and 2 at 2.82 Å) [CrCl₆ octahedron, uneven bonds]. Cl has 3 Cr (2 at 2.36 and 1 at 2.82 Å, the nearest two 92° apart). The shortest Cr–Cr distance is 3.39 Å.", "Formation energy: −1.053 eV per atom, from antiferromagnetic bcc Cr (space group Im-3m) and Cl₂ molecules.", "Magnetism: antiferromagnetic, with no net moment. Spins are opposed in all of the Cr–Cr pairs at 3.39 Å and in half at 4.72 Å. The spins form (001) layers 1.7 Å apart, two up and two down. The moments within atomic spheres, whose radii are about 0.4 of each atom's shortest bond and so grow with it, are Cr ±3.29 μB.", "This is the lowest state found from 14 collinear starts. On the structure relaxed from parallel spins, rougher runs with fewer k-points give the states these energies in meV per Cr, by the share of Cr–Cr pairs that are opposed: all at 3.48 Å, half at 4.69 Å, all at 5.87 Å and all at 6.44 Å, −12.5; this order (all at 3.48 Å, half at 4.69 Å, none at 5.87 Å and none at 6.44 Å), −11.2; all at 3.48 Å, half at 4.69 Å, none at 5.87 Å and half at 6.44 Å, −9.9; all at 3.48 Å, half at 4.69 Å, half at 5.87 Å and half at 6.44 Å, −9.9; parallel, 0. With each relaxed and with the full k-points, this state lies 24 meV per Cr below parallel spins. The order that is lowest in the list ends 0.5 meV per Cr above this one. The list leaves out further states, from −9.3 up.", "This order shifts atoms by up to 0.05 Å, which is averaged out in the structure above.", "Band gap (vdW-DF-cx): 0.83 eV, indirect. The least direct gap is 0.85 eV. That is in the zone of the magnetic cell, which is twice as large as the crystal's primitive cell and folds its bands."]}, "run_times": {"this_calculation": ["VASP, vdW-DF-cx single point, 23 runs (spin-polarised): from 31 s (6 atoms, 72 k-points, light settings) to 3.8 min (12 atoms, 96 k-points) on 16 vCPUs, summing to 35 min.", "VASP, vdW-DF-cx single point, 6 runs (24 atoms, spin-polarised): from 1.8 min (24 k-points, light settings) to 4.7 min (48 k-points) on 32 vCPUs (AMD EPYC), summing to 17 min.", "The learned potential PET-OMat, finite-difference Hessian to precondition DFT's relaxation, 6 runs: from 7 s to 12 s (both of those: 12 atoms) on 4 vCPUs (AMD EPYC), summing to 62 s.", "VASP, vdW-DF-cx relaxation, 5 runs (spin-polarised): from 2.6 min (6 atoms, 72 k-points, 3 steps) to 12 min (12 atoms, 48 k-points, 5 steps) on 16 vCPUs (AMD EPYC), summing to 28 min.", "VASP, vdW-DF-cx relaxation (24 atoms, 24 k-points, spin-polarised, 5 steps): 13 min on 32 vCPUs (AMD EPYC).", "VASP, vdW-DF-cx single point with band energies (12 atoms, 96 k-points, bands at 145 k-points, spin-polarised): 9.6 min on 16 vCPUs (AMD EPYC).", "Together these used 35 vCPU-hours."]}}